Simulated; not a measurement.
{"formula": "KAgZnS2", "space_group": "Cmme", "property": "electric field gradients and quadrupole couplings", "method": {"name": "r²SCAN+rVV10", "program": "dft", "known_error": "In our tests on 74 crystals, 83 quadrupole couplings of various elements lay typically 10% from the measured ones, and within 25% four times in five, though small ones can be far off."}, "notes": ["The gradients are for atoms at rest. Vzz is the tensor's principal value of largest size. A coupling is the size of eQVzz/h, for the isotope's tabulated quadrupole moment Q (Stone, IAEA, INDC(NDS)-0833, 2021).", "The remaining notes are on the crystal's structure and ground state.", "r²SCAN+rVV10 puts Cu's and Ag's filled d levels too high, so such a compound's gap is typically 0.6 to 1.1 eV too narrow, and can close."], "values": {"sites": {"K": {"Vzz_1e21_V_per_m2": -0.65, "asymmetry": 0.45, "isotope": "39K", "quadrupole_coupling_size_MHz": 0.945, "highest_NQR_line_MHz": 0.488}, "Ag": {"Vzz_1e21_V_per_m2": -22.2, "asymmetry": 0.42}, "Zn": {"Vzz_1e21_V_per_m2": 1.78, "asymmetry": 0.51, "Vzz_axis": "along c", "isotope": "67Zn", "quadrupole_coupling_size_MHz": 5.24, "highest_NQR_line_MHz": 1.5}, "S": {"Vzz_1e21_V_per_m2": 2.81, "asymmetry": 0.56, "isotope": "33S", "quadrupole_coupling_size_MHz": 4.71, "highest_NQR_line_MHz": 2.47}}}, "structure": {"cell": {"a": 5.749, "b": 13.104, "c": 6.248}, "sites": [["K", "4g", 0, 0.25, 0.2627], ["Ag", "4c", 0, 0, 0], ["Zn", "4b", 0.25, 0, 0.5], ["S", "8m", 0, 0.109, 0.6974]], "relaxed_in": "r²SCAN+rVV10", "starting_structure": "a calculated one from the Alexandria database"}, "ground_state": {"method": "r²SCAN+rVV10", "program": "dft", "energy_above_hull_meV_per_atom": 32, "magnetic_order": "none"}, "notes_on_the_results": {"notes": ["The remaining notes are on the crystal's structure and ground state.", "The crystal's relaxation began in space group P2/c with 10 atoms in the primitive cell, and ended within 0.03 Å of the higher symmetry of space group Cmme."]}, "run_times": {"this_property": ["r²SCAN+rVV10 single point with electric field gradients (10 atoms, 162 k-points): 33 s on 4 vCPUs (Intel Xeon)."]}}